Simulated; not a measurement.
{"formula": "HgCd2S3", "space_group": "Cc", "property": "point defect", "of": {"defect": "F on S's site", "site": ["S", "4a", 0.3729, 0.4159, 0.123]}, "method": {"name": "r²SCAN+rVV10 supercell at one k-point, searched from several starting structures in PBEsol, corrected for its size, and set against HSE06's band edges", "program": "VASP 6.6.1, with our DFT code for the band edges and the permittivity, and pydefect 0.10.1 for the correction", "known_error": "Twenty donors' levels were 0.15 eV from measured ones on average, but the seven deeper than 0.1 eV were 0.4 off and the worst 1.4; formation energies were 0.5 eV off for Schottky and Frenkel pairs, nearly all in halides, and a like calculation of neutral oxygen vacancies was 0.8 eV off."}, "notes": ["Only the nearest neighbours are listed, so longer bonds may be left out.", "The remaining notes are on the crystal's structure and ground state.", "Without spin–orbit coupling, a narrow gap in r²SCAN+rVV10 of a compound of Sb, Te, Hg or Tl can be too wide as well as too narrow."], "values": {"host_band_gap_eV": 1.52, "stable_charges": [1, -1], "transition_levels": [{"charges": "+1/-1", "above_valence_band_eV": 1.38, "below_conduction_band_eV": 0.14}], "formation_energy_with_fermi_level_at_valence_band_top_eV": {"+1": -0.17, "-1": 2.59}, "formation_energy_with_fermi_level_in_mid_gap_eV": 0.59, "growth_for_these_energies": {"favours_the_defect": "most", "chemical_potentials_from_elements_at_0_K_eV": {"F": -3.25, "S": -0.48}, "in_equilibrium_with": ["the phases into which the crystal would decompose, in its place", "elemental Hg", "solid CdS from the Materials Project", "solid CdF₂ from the Materials Project"]}}, "structure": {"cell": {"a": 7.182, "b": 12.436, "c": 7.188, "beta": 109.53}, "sites": [["Hg", "4a", 0, 0.0841, 0], ["Cd", "4a", 0.0001, 0.25, 0.5002], ["Cd", "4a", 0.4985, 0.0829, 0.5002], ["S", "4a", 0.3729, 0.4159, 0.123], ["S", "4a", 0.3739, 0.2483, 0.6266], ["S", "4a", 0.3774, 0.0837, 0.1266]], "relaxed_in": "r²SCAN+rVV10", "starting_structure": "a calculated one from the Alexandria database"}, "ground_state": {"method": "r²SCAN+rVV10", "program": "our DFT code", "energy_above_hull_meV_per_atom": 18, "magnetic_order": "none"}, "notes_on_the_results": {"notes": ["Charges from +1 to −1 were calculated, in a supercell of 48 atoms whose images lie 11.0 Å apart. There, at one mean-value k-point, away from Γ, VASP relaxed twelve defect structures with PBEsol, and then, with r²SCAN+rVV10, the best at each charge that the defect held. A relaxation stops, often at its first step in the second functional, once it is predicted to gain under 4 meV more in the first or 8 meV in the second, and that gain is counted. One that runs out of steps may have up to 50 meV left. The size correction (after Kumagai and Oba) uses a static permittivity of 11.8 to 12.6 by axis. Of three sites it is on the one that is lowest at a charge of +1, by 0.09 and 0.11 eV in PBEsol. Its other charges were started only there, and on another site its levels may differ.", "Aligned by the mean electrostatic potential, HSE06's valence-band top lies 0.35 eV below r²SCAN+rVV10's, and its conduction-band bottom 0.28 eV above r²SCAN+rVV10's, whose gap is 0.89 eV with the supercell's settings. These values leave out spin–orbit coupling, which hardly changes the ground state's gap. Unless it is said below, a deep level stays put while those edges move, so its depth changes by that edge's shift.", "The level (+1/−1) takes more than one electron at once (negative U), and there the charge 0 lies 0.13 eV higher by a hydrogen-like estimate.", "At a charge of +1, it has 2 Cd at 2.21 Å, where S had 2 Cd at 2.53 Å and 2 Hg at 2.55 Å (of which 2 Hg are now 3.27 to 3.41 Å away), and lies 0.4 Å off the site. At a charge of −1, it has 2 Cd at 2.18 Å, where S had 2 Cd at 2.53 Å and 2 Hg at 2.55 Å (of which 2 Hg are now 2.91 to 2.96 Å away), and lies 1.3 Å off the site, and 2 Hg atoms have moved 0.7 to 0.8 Å towards the defect's site.", "These energies put the crystal 18 meV per atom above its competing phases of other formulas, which is within the functional's error, so it is taken as level with them, which narrows the chemical potentials' range or fixes them.", "F₂ is taken as no richer than at 1000 K and 1 bar, and all else is at 0 K. With the Fermi level less than 0.17 eV above the valence-band top its energy is below zero, so it would form until it had pushed the Fermi level back."]}, "run_times": {"this_property": ["Our DFT code, r²SCAN single point, 2 runs (12 atoms): 10 s (32 k-points) and 32 s (135 k-points) on 4 vCPUs (AMD EPYC).", "Our DFT code, r²SCAN single point with band energies (12 atoms, 84 k-points, bands at 150 k-points): 22 s on 16 vCPUs (AMD EPYC).", "Our DFT code, r²SCAN single point with band energies, 2 runs (12 atoms): 18 s (4×4×4 k-mesh, bands at 4 k-points) and 33 s (84 k-points, bands at 5 k-points) on 4 vCPUs (AMD EPYC).", "Our DFT code, HSE06 single point (12 atoms, 63 k-points): 2.4 min on 16 vCPUs (AMD EPYC).", "Our DFT code, r²SCAN DFPT Γ-point phonons, permittivity and Born charges with their ground state (12 atoms, 84 k-points, 288-point k-mesh for the density and further k-points of its own for the field's response): 5.0 min on 16 vCPUs (AMD EPYC).", "pydefect, finite-size charge corrections, 11 runs: 2 to 3 s each on 4 vCPUs, summing to 27 s.", "Its runs, timed or not, include those on the perfect crystal, and any on an element, but not those behind its hull of competing phases."]}}